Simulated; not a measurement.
{"formula": "KBaAsO4", "space_group": "Pnma", "property": "surface energy and band edges", "of": {"face": "(0 0 1)", "termination": "Ba, with 2 O at 0.40 Å beneath it as cut"}, "method": {"name": "r²SCAN on a slab, with HSE06 for the band edges that are marked so", "program": "dft", "known_error": "In our tests on ten faces, ionisation energies were on average 0.4 eV off in HSE06 and 0.8 in r²SCAN, and up to 1.1 and 1.7 too low (MgO), and seven faces' affinities 0.3 and 0.4 eV off on average, and up to 0.9 and 1.2; the surface energy is untested."}, "notes": ["The cut breaks 13.1 Ba–O (2.68 to 2.79 Å) and 8.7 K–O (3.22 Å) bonds per nm², for the two new faces together.", "The slab is bare and stoichiometric. A learned potential (PET-OMat) chose its cut and starting positions, from which r²SCAN relaxed it, with its middle held. A reconstruction may have been missed.", "The remaining notes are on the crystal's structure and ground state.", "The gap in r²SCAN is typically 20 to 30% too narrow, by our tests."], "values": {"surface_energy_J_per_m2": 0.58, "ionisation_energy_eV": 5.04, "electron_affinity_eV": 0.09, "ionisation_energy_hse06_eV": 5.83, "electron_affinity_hse06_eV": -0.2, "tensile_surface_stress_averaged_over_directions_N_per_m": 0.2, "outer_atoms_move_out_from_slab_middle_A": {"Ba": -0.22}}, "structure": {"cell": {"a": 7.787, "b": 5.875, "c": 10.334}, "sites": [["K", "4c", 0.1635, 0.25, 0.0796], ["Ba", "4c", 0.4947, 0.25, 0.8021], ["As", "4c", 0.229, 0.25, 0.4184], ["O", "4c", 0.0116, 0.25, 0.4224], ["O", "4c", 0.3087, 0.25, 0.5716], ["O", "8d", 0.2022, 0.5131, 0.8413]], "relaxed_in": "r²SCAN", "starting_structure": "a calculated one from the Materials Project", "slab": {"atoms": 56, "thickness_A": 20.7, "surface_cell": {"a": 5.87, "b": 7.79, "gamma": 90.0}}}, "ground_state": {"method": "r²SCAN", "program": "dft", "energy_above_hull_meV_per_atom": 0, "magnetic_order": "none"}, "run_times": {"this_property": ["The learned potential PET-OMat, first guess at the structure, which DFT may not use (28 atoms): 11 s on 4 vCPUs (Intel Xeon).", "The learned potential PET-OMat, screening and relaxations of candidate slabs, 3 runs (at most 128 atoms): from 80 s (1 face) to 12 min (13 faces) on 16 vCPUs (Intel Xeon), summing to 21 min.", "r²SCAN relaxation in a fixed cell (112 atoms, 4 k-points, cell with vacuum, 6 steps): 6 s on one H100 GPU.", "r²SCAN relaxation in a fixed cell, 6 runs (cell with vacuum): from 22 s (56 atoms, 6 k-points, 6 steps) to 2.3 min (84 atoms, 6 k-points, 7 steps) on 16 vCPUs, summing to 6.8 min.", "r²SCAN relaxation in a fixed cell (28 atoms, 9 k-points, cell with vacuum, 6 steps): 29 s on 4 vCPUs (AMD EPYC 9R45).", "r²SCAN single point, 6 runs: from 23 s (28 atoms, 6 k-points, cell with vacuum) to 2.2 min (112 atoms, 4 k-points, cell with vacuum) on 4 vCPUs, summing to 5.5 min.", "r²SCAN single point, 9 runs (cell with vacuum): from 14 s (56 atoms, 8 k-points) to 90 s (168 atoms, 4 k-points) on 16 vCPUs, summing to 5.8 min.", "r²SCAN single point with band energies, 4 runs (cell with vacuum): from 68 s (56 atoms, 12 k-points, bands at 22 k-points) to 4.8 min (168 atoms, 4 k-points, bands at 12 k-points) on 16 vCPUs, summing to 8.7 min.", "r²SCAN single point with band energies (28 atoms, 18 k-points, bands at 1 k-point): 13 s on 4 vCPUs (AMD EPYC).", "HSE06 single point with band energies (28 atoms, 18 k-points, bands at 1 k-point): 19 s on 16 vCPUs (AMD EPYC).", "HSE06 single point, 4 runs (cell with vacuum): from 33 s (28 atoms, 6 k-points) to 4.8 min (56 atoms, 6 k-points) on 16 vCPUs, summing to 10 min.", "Together these used 15 vCPU-hours and 6 s of an H100.", "These runs were for 4 cuts of its faces together."]}}